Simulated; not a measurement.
{"formula": "In2Te2S", "space_group": "C2/m", "property": "Bader charges", "method": {"name": "r²SCAN+rVV10, with Bader's analysis of the density", "program": "our DFT code", "known_error": "In our tests on over 100 crystals, our DFT code's and VASP's mean charges of an element differed by 0.01 e in the median, and by about 0.3 e at most, in perchlorates, where our DFT code's match a calculation with all the electrons."}, "notes": ["A Bader charge is not an oxidation state: in a salt it's usually smaller, and in an alloy it also counts how the atoms share the space.", "Our own script averages the atoms' charges, and gives any maximum of the density on a bond between two like atoms of a non-metal or metalloid to those atoms.", "The values leave out spin–orbit coupling.", "The remaining notes are on the crystal's structure and ground state.", "The gap in r²SCAN+rVV10 is typically 20 to 30% too narrow, by our tests.", "With spin–orbit coupling a gap in r²SCAN+rVV10 is usually too narrow, so it needn't be nearer the real one than the gap without."], "values": {"mean_charges_e": {"In": 1.01, "Te": -0.56, "S": -0.89}, "mean_basin_volumes_Å3": {"In": 21.7, "Te": 47.4, "S": 34.6}}, "structure": {"cell": {"a": 15.414, "b": 4.317, "c": 11.884, "beta": 118.47}, "sites": [["In", "4i", 0.1514, 0, 0.0056], ["In", "4i", 0.2192, 0, 0.3619], ["Te", "4i", 0.1454, 0, 0.5438], ["Te", "4i", 0.3676, 0, 0.1578], ["S", "4i", 0.0816, 0, 0.1502]], "relaxed_in": "r²SCAN+rVV10", "starting_structure": "a calculated one from the Alexandria database"}, "ground_state": {"method": "r²SCAN+rVV10", "program": "our DFT code", "energy_above_hull_meV_per_atom": 65, "magnetic_order": "none"}, "run_times": {"this_property": ["Our DFT code, r²SCAN+rVV10 single point with Bader charges (10 atoms, 108 k-points): 35 s on 4 vCPUs (AMD EPYC)."]}}